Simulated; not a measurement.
{"formula": "AlC3NS2Cl5", "space_group": "P-1", "property": "spin–orbit splittings at the band edges", "method": {"name": "r²SCAN with spin–orbit coupling", "program": "dft", "known_error": "In our tests on 11 semiconductors with no atom heavier than tellurium, r²SCAN's split-off energies were typically 5% under the measured ones (in Carrier and Wei, arXiv:cond-mat/0403409), while its gaps are usually too narrow, and its spin splittings have had only one test against measurement (Sakano et al., arXiv:1205.3005)."}, "notes": ["The bands, and so the gap, were made self-consistent with spin–orbit coupling, with no atom moved.", "The crystal has an inversion, which with time reversal keeps every level twofold, so no band's spins are split.", "Coordinates of k are in the reciprocal axes of the conventional cell."], "caution": "The crystal's structure or ground state is in some doubt; see the notes after the results.", "structure": {"cell": {"a": 6.973, "b": 7.133, "c": 11.359, "alpha": 105.89, "beta": 101.88, "gamma": 98.92}, "sites": [["Al", "2i", 0.2002, 0.2049, 0.3096], ["C", "2i", 0.3285, 0.4844, 0.9056], ["C", "2i", 0.3445, 0.6026, 0.0307], ["C", "2i", 0.4845, 0.3828, 0.8768], ["N", "2i", 0.1719, 0.4638, 0.8086], ["S", "2i", 0.1781, 0.3329, 0.6747], ["S", "2i", 0.4435, 0.2482, 0.7203], ["Cl", "2i", 0.0863, 0.9381, 0.8226], ["Cl", "2i", 0.1641, 0.7244, 0.0667], ["Cl", "2i", 0.2143, 0.5046, 0.4224], ["Cl", "2i", 0.2424, 0.0258, 0.4356], ["Cl", "2i", 0.4384, 0.2074, 0.2172]], "relaxed_in": "r²SCAN+rVV10", "starting_structure": "a measured one from the Crystallography Open Database"}, "values": {"r²SCAN_gap_without_the_coupling_eV": 0.91, "r²SCAN_gap_with_the_coupling_eV": 0.91, "valence_top_at": "zone-boundary point k = (0.5, −0.5, 0)", "conduction_bottom_at": "zone-boundary point k = (0.5, −0.5, 0)", "valence_spin_splitting_meV": 0, "valence_spin_splitting_coefficient_α_eV_Å": 0, "conduction_spin_splitting_meV": 0, "conduction_spin_splitting_coefficient_α_eV_Å": 0}, "ground_state": {"method": "r²SCAN+rVV10", "program": "dft", "energy_above_hull_meV_per_atom": 92, "magnetic_order": "none"}, "notes_on_the_results": {"notes": ["Without the coupling, neither edge is a threefold level that lies clear of the other bands, so no split-off energy is given.", "The remaining notes are on the crystal's structure and ground state.", "In our tests on crystals of molecules, so narrow a gap in r²SCAN+rVV10 was typically 25 to 40% narrower than HSE06's, which may itself be too narrow."]}, "run_times": {"this_property": ["r²SCAN single point, 2 runs (24 atoms): 5 s (24 k-points) and 10 s (84 k-points) on 16 vCPUs.", "r²SCAN single point with band energies, 2 runs (24 atoms, 60 k-points): 9 s (bands at 32 k-points) and 14 s (bands at 154 k-points) on 16 vCPUs (AMD EPYC).", "r²SCAN+SOC single point with band energies (24 atoms, 36 k-points, with a search for the band edges over many further k-points): 15 s on 16 vCPUs (AMD EPYC).", "Together these used 14 vCPU-minutes."]}}